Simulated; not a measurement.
{"formula": "NiPtCuSn", "space_group": "Pmmm", "property": "Bader charges", "method": {"name": "r²SCAN, with Bader's analysis of the density", "program": "our DFT code", "known_error": "In our tests on over 100 crystals, our DFT code's and VASP's mean charges of an element differed by 0.01 e in the median, and by about 0.3 e at most, in perchlorates, where our DFT code's match a calculation with all the electrons."}, "notes": ["A Bader charge is not an oxidation state: in a salt it's usually smaller, and in an alloy it also counts how the atoms share the space.", "Our own script averages the atoms' charges, and gives any maximum of the density on a bond between two like atoms of a non-metal or metalloid to those atoms.", "Electrons between the atoms, as in an electride, count as an atom's unless the density has a maximum there.", "The values leave out spin–orbit coupling."], "values": {"mean_charges_e": {"Ni": -0.01, "Pt": -0.9, "Cu": 0.16, "Sn": 0.75}, "mean_basin_volumes_Å3": {"Ni": 11.8, "Pt": 18.9, "Cu": 11.3, "Sn": 15.1}}, "structure": {"cell": {"a": 3.77, "b": 3.814, "c": 3.974}, "sites": [["Ni", "1a", 0, 0, 0], ["Pt", "1d", 0.5, 0, 0.5], ["Cu", "1g", 0, 0.5, 0.5], ["Sn", "1f", 0.5, 0.5, 0]], "relaxed_in": "r²SCAN", "starting_structure": "a calculated one from the Alexandria database"}, "ground_state": {"method": "r²SCAN", "program": "our DFT code", "energy_above_hull_meV_per_atom": 82, "magnetic_order": "none"}, "run_times": {"this_property": ["Our DFT code, r²SCAN single point with Bader charges (4 atoms, 3,718 k-points): 97 s on 4 vCPUs (Intel Xeon)."]}}